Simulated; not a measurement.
{"formula": "ZrTi2NiPd3As4", "space_group": "Pm", "property": "band gap", "method": {"name": "HSE06, without phonons or spin–orbit coupling", "program": "dft", "known_error": "In our tests HSE06 closed several narrow gaps, of up to 0.3 eV, and an optical one of 0.75 eV. A zero can also be false where the real crystal has a lower symmetry."}, "structure": {"cell": {"a": 6.453, "b": 3.792, "c": 7.517, "beta": 90.55}, "sites": [["Zr", "1a", 0, 0, 0], ["Ti", "1a", 0.5009, 0, 0.1287], ["Ti", "1b", 0.9201, 0.5, 0.62], ["Ni", "1b", 0.8263, 0.5, 0.255], ["Pd", "1a", 0.0866, 0, 0.3712], ["Pd", "1a", 0.6108, 0, 0.7352], ["Pd", "1b", 0.3159, 0.5, 0.8696], ["As", "1a", 0.2017, 0, 0.6795], ["As", "1a", 0.6939, 0, 0.4177], ["As", "1b", 0.2338, 0.5, 0.1976], ["As", "1b", 0.7083, 0.5, 0.9488]], "relaxed_in": "r²SCAN", "starting_structure": "a calculated one from the Open Quantum Materials Database"}, "values": {"band_gap_eV": 0.0}, "ground_state": {"method": "r²SCAN", "program": "dft", "energy_above_hull_meV_per_atom": 30, "band_gap_eV": 0.0, "magnetic_order": "none"}, "notes_on_the_results": {"notes": ["The valence and conduction bands overlap, by at least 0.39 eV."]}, "run_times": {"this_property": ["HSE06 single point with band energies (11 atoms, 105 k-points, bands at 15 k-points): 63 s on 16 vCPUs (AMD EPYC)."]}}